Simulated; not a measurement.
{"formula": "Mn2VSbO6", "space_group": "P2_1/c", "property": "surface energy and band edges", "of": {"face": "(1 0 -1)", "termination": "half a plane of O, with half a plane of O at 0.65 Å and O at 1.00 Å beneath it as cut"}, "method": {"name": "r²SCAN+U (U = 1.7 eV on Mn and 1 eV on V) on a slab, with HSE06 for the band edges that are marked so", "program": "dft", "known_error": "Magnets with a gap are untested, and on ten faces of other crystals ionisation energies were on average 0.8 eV too low in r²SCAN and 0.4 eV off in HSE06, and up to 1.7 and 1.1 too low. No slab in those tests had a U."}, "notes": ["The slab was started in the crystal's magnetic order, and no other was tried at the face.", "The band edges are the crystal's own, and leave out the face's states in the gap.", "The moments are sizes, for each element's outermost atoms, however deep those lie. Each is within a sphere whose radius is about 0.4 of its atom's shortest bond, so a change in that bond at the face changes the value by that alone.", "The cut isn't flat, but goes round some atoms.", "The slab is bare and stoichiometric. A learned potential (PET-OMat) chose its cut and starting positions, from which r²SCAN+U relaxed it, with its middle held. A reconstruction may have been missed.", "The values leave out spin–orbit coupling.", "The remaining notes are on the crystal's structure and ground state.", "In our tests on oxides, the gap in r²SCAN with a U missed measured ones by 0.5 eV on average, and was about as often too wide as too narrow.", "r²SCAN+U can choose the wrong magnetic order, or give one to a crystal that really has none."], "caution": "Some of these results are doubtful; see the notes after them.", "structure": {"cell": {"a": 5.228, "b": 5.379, "c": 9.242, "beta": 123.56}, "sites": [["Mn", "4e", 0.2328, 0.0488, 0.7454], ["V", "2a", 0, 0, 0], ["Sb", "2d", 0.5, 0, 0.5], ["O", "4e", 0.1294, 0.1905, 0.4413], ["O", "4e", 0.2426, 0.6954, 0.4304], ["O", "4e", 0.3784, 0.06, 0.2567]], "relaxed_in": "r²SCAN+U (U = 1.7 eV on Mn and 1 eV on V)", "starting_structure": "a calculated one from the Open Quantum Materials Database", "slab": {"atoms": 120, "thickness_A": 15.7, "surface_cell": {"a": 5.38, "b": 15.41, "gamma": 90.0}}}, "values": {"surface_energy_J_per_m2": 0.97, "ionisation_energy_eV": 6.13, "electron_affinity_eV": 4.55, "ionisation_energy_hse06_eV": 6.92, "electron_affinity_hse06_eV": 3.79, "gap_at_face_eV": 1.25, "filled_surface_states_above_valence_top_eV": 0.22, "empty_surface_states_below_conduction_bottom_eV": 0.11, "tensile_surface_stress_averaged_over_directions_N_per_m": -0.5, "outer_atoms_move_out_from_slab_middle_A": {"O": -0.24}, "moment_within_spheres_of_topmost_atoms_μB": {"Mn": 3.88, "V": 0.14}, "their_moment_within_spheres_in_the_crystal_μB": {"Mn": 4.2, "V": 1.52}}, "ground_state": {"method": "r²SCAN+U", "program": "dft", "energy_above_hull_meV_per_atom": 35, "magnetic_order": "antiferromagnetic"}, "notes_on_the_results": {"notes": ["In HSE06 the crystal and the slab may have their open shells in different states, so its band edges are less sure.", "The cut breaks 14.5 Mn–O (2.13 to 2.57 Å) and 9.7 Sb–O (1.98 to 1.99 Å) bonds per nm², besides 4.8 Mn–O (2.84 Å) contacts, for the two new faces together.", "In the slab's middle, the orbitals that have a U started from the crystal's own filling. Near its faces they went on from a thinner slab's, which had started from that too. The free atoms were slightly shaken. Some or all of the outer V ions ended in another filling than the crystal's. The outer ions' other fillings weren't searched, and one may lie lower."]}, "run_times": {"this_property": ["The learned potential PET-OMat, first guess at the structure, which DFT may not use (40 atoms): 11 s on 4 vCPUs (AMD EPYC).", "The learned potential PET-OMat, screening and relaxations of candidate slabs, 4 runs: from 3.0 min (at most 96 atoms, 1 face) to 14 min (at most 200 atoms, 10 faces) on 16 vCPUs (AMD EPYC), summing to 25 min.", "r²SCAN+U relaxation in a fixed cell, 8 runs (spin-polarised): from 67 s (40 atoms, 24 k-points, 5 steps) to 8.7 min (120 atoms, 4 k-points, cell with vacuum, 11 steps) on 16 vCPUs (AMD EPYC), summing to 34 min.", "r²SCAN+U single point, 9 runs (spin-polarised): from 20 s (40 atoms, 24 k-points) to 3.6 min (120 atoms, 8 k-points, cell with vacuum) on 16 vCPUs (AMD EPYC), summing to 15 min.", "r²SCAN+U single point with band energies, 3 runs (spin-polarised): from 16 s (40 atoms, 16 k-points, bands at 1 k-point) to 9.3 min (120 atoms, 8 k-points, bands at 22 k-points, cell with vacuum) on 16 vCPUs (AMD EPYC), summing to 16 min.", "HSE06 single point with band energies (40 atoms, 16 k-points, bands at 1 k-point, spin-polarised): 76 s on 32 vCPUs (AMD EPYC).", "HSE06 single point (80 atoms, 3 k-points, spin-polarised, cell with vacuum): 2.3 h on 32 vCPUs (AMD EPYC).", "Together these used 99 vCPU-hours.", "These runs were for 3 cuts of its faces together."]}}